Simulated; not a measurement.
{"step": "Al(N(CH3)2)F2* → Al(N(CH3)2)F* + F*", "face": "RhAl(110)", "about": "Part of a network of reactions for the thermal atomic layer deposition of RhAl on itself. The slab was cut from the crystal at rev-vdW-DF2's lattice (a = 2.990 Å), and is 6.4 Å thick, with its lowest 50% of atoms held and Al and Rh outermost. In rev-vdW-DF2 it had the lowest surface energy of 8 endings of 5 low-index faces that aren't polar, each in its smallest cell, at chemical potentials midway between those of the film's equilibria with its two neighbouring solids. In rev-vdW-DF2's tests of this slab with Cl, CO and an adatom, a finer k-mesh than the energies' moved an energy of adsorption by up to 0.04 eV (2.3%), a wider cell (where the site was the same) by 0.009 eV (0.5%), and more held layers by 0.06 eV (3.7%), where the percentages are of those energies' mean size.", "method": "Plane-wave PAW DFT in our DFT code. rev-vdW-DF2 made the structures and vibrations, from starts that learned potentials proposed, and r²SCAN+rVV10, optB88-vdW and RPBE are single points on those structures. optB88-vdW is close kin to rev-vdW-DF2, so their agreement shows little, and RPBE has no dispersion, so it binds large fragments too weakly. A star marks what is adsorbed. Each fragment is alone in its cell on a clean face, where a film that grows is crowded and rough. Energies are electronic, with no zero-point energy unless they say so. The slab is Al32Rh32, with its lowest 32 atoms held, in a cell of 1.01 nm² by 25 Å, with a dipole correction. Its k-mesh is 2×2 shifted for structures and 3×3 for energies, which are extrapolated from a Gaussian smearing of 0.2 eV. Each energy had a search for lower electronic states. rev-vdW-DF2's also tested for a magnet, and the other methods have spin only where it found one. Wavenumbers are with the slab held still, so by the reduced mass the stretch of a bond to one of its atoms is too low, by up to about half where that atom is much the lighter. Reactants and products are each at their lowest found, and apart, from runs that aren't among those timed here. Free molecules and solids were relaxed in rev-vdW-DF2 too, in cells and meshes of their own, and each method has one cutoff for them and the slab. Atoms count as bonded within 1.22 times the sum of their covalent radii plus 0.1 Å, and hollows of different stacking aren't told apart.", "search": "The learned potential PET-MAD began 18 scans and 40 guesses with the bonds half made, and refined the lowest, which it also tried at 24 other places. Another learned potential climbed from 32 copies of the lowest tops. DFT tried 4 of the lowest paths, and a lower one may exist. Moves between sites and conformers are taken to be faster than the step. One calculator jumped between all these structures, which is the likely cause of any warning on its trajectory's energy.", "known_errors": ["Against 15 barriers of small molecules on Ru, Rh, Ir and NiAl, derived from measurements (three are those of functionals that match molecular beams, one of them RPBE), the mean absolute error was 0.41 eV (46% of the mean size) in rev-vdW-DF2, 0.50 (55%) in r²SCAN+rVV10, 0.35 (39%) in optB88-vdW and 0.16 (18%) in RPBE. On average rev-vdW-DF2 put the 7 from the gas 0.56 eV (77%) too low, the 5 splittings on the surface 0.29 eV (31%) too low and the 3 recombinations 0.28 eV (22%) too high. In rev-vdW-DF2, 29 differences between them of over 0.2 eV (0.87 on average) were 58% off, and 86% had the right sign. So rev-vdW-DF2 missed our pass mark (0.2 eV and 25%, with differences under 50% off and 85% right in sign). RPBE met it. Trends between faces are barely tested. No measured case had a halogen, a precursor or a large ligand, or was on Mo or a silicide.", "In all 26 whole reactions that were checked against tabulated enthalpies (of metal halides, carbonyls and RuO₄), all four methods put the way from the gaseous precursor to the film too far uphill, by a mean 1.6 to 1.9 eV a molecule (47% to 57% of the mean size). Their spread doesn't show this error, and how it's shared among the steps is unknown.", "A random 162 steps were searched again on PET-MAD alone, about three times as hard and from another seed. In rev-vdW-DF2 its top was over 0.1 eV lower (about 14% of a typical barrier) in 24, and that much higher in 11. Only 10 of the lower ones were converged saddles that lead to the products, and those were at most 0.5 eV lower.", "As a test of the program alone, VASP made r²SCAN+rVV10 single points on the same structures for 1099 steps of smaller fragments without spin. Its barriers differed from our DFT code's by a mean 0.004 eV (0.6% of their mean size), and by at most 0.03."], "outcome": "The top is a saddle that was converged on DFT's forces, with a negative curvature along its mode. DFT relaxations from its two sides gave the structures before and after it. Those could stop at 0.05 eV/Å, so either may be a shelf and no true minimum.", "top_above_the_reactants_eV": {"rev-vdW-DF2": 0.78, "r²SCAN+rVV10": 0.85, "optB88-vdW": 0.79, "RPBE": 0.7, "range": "0.15 eV, 19% of their mean size (0.07 eV without RPBE)"}, "top_above_the_free_molecule_eV": {"rev-vdW-DF2": -1.64, "r²SCAN+rVV10": -1.85, "optB88-vdW": -1.72, "RPBE": -0.55, "range": "1.30 eV, 90% of their mean size (0.21 eV without RPBE)", "signs": "agree"}, "reaction_energy_eV": {"rev-vdW-DF2": 0.66, "r²SCAN+rVV10": 0.75, "optB88-vdW": 0.67, "RPBE": 0.5, "range": "0.25 eV, 39% of their mean size (0.09 eV without RPBE)", "signs": "agree"}, "rates": {"about": "By transition-state theory, at kT/h over the highest in free energy of the top and the two sides, with no tunnelling, diffusion or count of equivalent paths. Where two fragments meet, a constant is per site, and is to be multiplied by both coverages. The adsorbate's atoms vibrate harmonically on a rigid slab, with imaginary modes and those under 50 cm⁻¹ raised to that, which understates the entropy of what is loosely bound.", "°C": [200, 300, 400], "forward": {"rev-vdW-DF2_zero_point_change_to_the_top_eV": -0.02, "rev-vdW-DF2_prefactor_over_the_top_at_300_°C_per_s": "1.6e+13", "log10_rate_constant_per_s": {"rev-vdW-DF2": [5.1, 6.5, 7.6], "r²SCAN+rVV10": [4.3, 5.9, 7.0], "optB88-vdW": [4.9, 6.4, 7.4], "RPBE": [5.9, 7.2, 8.1], "range": [1.6, 1.3, 1.1], "range_without_RPBE": [0.8, 0.6, 0.6]}}, "backward": {"rev-vdW-DF2_zero_point_change_to_the_top_eV": 0.0, "rev-vdW-DF2_prefactor_over_the_top_at_300_°C_per_s": "1.0e+12", "log10_rate_constant_per_s": {"rev-vdW-DF2": [10.7, 10.9, 11.1], "r²SCAN+rVV10": [10.9, 11.1, 11.2], "optB88-vdW": [10.7, 10.9, 11.1], "RPBE": [9.8, 10.2, 10.4], "range": [1.1, 0.9, 0.8], "range_without_RPBE": [0.2, 0.2, 0.1]}}, "from_the_gas": {"about": "Of an ideal gas that is trapped at every collision, and then either leaves or takes this step, on 15 sites a nm².", "collisions_per_site_and_s_at_10_Pa": [7700.0, 7000.0, 6500.0], "log10_chance_per_collision": {"rev-vdW-DF2": [0.0, 0.0, 0.0], "r²SCAN+rVV10": [0.0, 0.0, 0.0], "optB88-vdW": [0.0, 0.0, 0.0], "RPBE": [-0.2, -0.8, -1.3], "range": [0.2, 0.8, 1.3], "range_without_RPBE": [0.0, 0.0, 0.0]}}}, "in_rev-vdW-DF2": {"apart": {"Al(N(CH3)2)F2*": "Al to 2 Al and 1 Rh; N to 1 Al; F to 1 Al", "Al(N(CH3)2)F*": "Al to 2 Al and 2 Rh; N to 1 Al", "F*": "F to 1 Al"}, "along_the_path": {"before": {"eV_against_the_top_on_the_structures_mesh": -0.77, "parting_Al1–F12_Å": 1.82, "bonded": "Al to 2 Al and 1 Rh; N to 1 Al; F to 1 Al"}, "top": {"eV_against_the_top_on_the_structures_mesh": 0.0, "parting_Al1–F12_Å": 3.53, "bonded": "Al to 2 Al and 2 Rh; N to 1 Al; F to 1 Al"}, "after": {"eV_against_the_top_on_the_structures_mesh": -0.07, "parting_Al1–F12_Å": 4.58, "bonded": "Al to 2 Al and 2 Rh; N to 1 Al; F to 1 Al"}}, "at_the_top": {"bonds_to_the_slab_Å": {"Al1–Rh(s)": [2.38, 3.07], "Al1–Al(s)": [2.76, 3.17], "N6–Al(s)": [2.06], "F12–Al(s)": [1.73]}, "own_bonds_Å": {"Al1–N6": 1.93, "C2–N6": 1.49, "N6–C7": 1.48, "Al1–F11": 1.67}, "bader_charge_e": -0.5, "bader_charges_e": {"Al1": 2.12, "C2": 0.28, "N6": -1.5, "C7": 0.27, "F11": -0.88, "F12": -0.89}, "work_function_eV": {"clean": 5.05, "with_it": 5.08}, "d_band_centre_of_the_bonded_atoms_when_clean_eV": -1.61, "largest_move_of_a_slab_atom_Å": 0.35, "wavenumbers_cm-1": "39i 56 72 85 101 129 150 170 192 220 242 257 289 364 454 508 522 796 879 1015 1075 1085 1136 1211 1384 1415 1425 1433 1448 1455 2886 2911 2948 2968 2976 3038", "structure_Å": "Al1 0.00 0.00 2.05; C2 2.28 -1.61 3.13; H3 1.98 -1.52 4.18; H4 1.81 -2.51 2.71; H5 3.38 -1.72 3.08; N6 1.86 -0.40 2.37; C7 2.51 0.77 3.00; H8 2.27 0.80 4.08; H9 3.61 0.72 2.88; H10 2.16 1.71 2.54; F11 -0.74 0.52 3.46; F12 0.15 -3.52 1.84; Al(s) 2.07 -0.57 0.33; Al(s) -1.53 1.84 -0.01; Rh(s) 1.06 1.84 -0.17; Rh(s) -0.64 -0.56 -0.17; Al(s) 0.20 -2.97 0.20"}}, "notes": ["No barrier was sought between the gas and its adsorbed state."], "run_times": ["a search for a fragment's poses with the learned potential PET-MAD (76 atoms): 468 s on 16 vCPUs (Intel Xeon).", "a search for a step's saddles with the learned potential PET-MAD (76 atoms): 368 s on 16 vCPUs (AMD EPYC).", "rev-vdW-DF2 search for a saddle and its ends in our DFT code, with the learned potential PET-MAD choosing the steps, 2 runs (76 atoms): 464 to 729 s each on 16 vCPUs (AMD EPYC, Intel Xeon).", "rev-vdW-DF2 relaxation of a slab in our DFT code (64 atoms): 21 s on 16 vCPUs (AMD EPYC).", "rev-vdW-DF2 single point on a slab in our DFT code, with a search for lower electronic states, 3 runs (64 to 76 atoms): 12 to 211 s each on 16 vCPUs (AMD EPYC).", "r²SCAN+rVV10 single point on a slab in our DFT code, with a search for lower electronic states, 2 runs (64 to 76 atoms): 72 to 90 s each on 16 vCPUs (AMD EPYC).", "optB88-vdW single point on a slab in our DFT code, with a search for lower electronic states, 2 runs (64 to 76 atoms): 21 to 38 s each on 16 vCPUs (AMD EPYC).", "RPBE single point on a slab in our DFT code, with a search for lower electronic states, 2 runs (64 to 76 atoms): 18 to 77 s each on 16 vCPUs (AMD EPYC, Intel Xeon).", "searches for saddles and their ends with a learned potential, and not DFT (76 atoms): 9 s on one shared H100.", "rev-vdW-DF2 force constants of an adsorbate by finite differences in our DFT code, 2 runs (76 atoms): 516 to 745 s each on 16 vCPUs (AMD EPYC, Intel Xeon)."]}